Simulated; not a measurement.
{"material": "ZrSi₂ on 3C-SiC(110)", "family": "contacts to silicon carbide", "design": {"semiconductor": "3C-SiC", "face": "(110)", "contact": "ZrSi2"}, "name": "ZrSi₂ on 3C-SiC(110)", "semiconductor": "3C-SiC", "semiconductor_face": "(110)", "contact": "ZrSi2", "contact_structure": "C49", "contact_space_group": "Cmcm", "spin": "none, so any magnetic order is left out", "terminating_element": null, "segregated_element": null, "method": "Periodic cells of alternating semiconductor and contact, each with two interfaces and its own orientation of the contact, which takes the strain. The learned potential PET-MAD chose each cell's endings and arrangement. Our DFT code then relaxed all but the semiconductor's middle in r²SCAN (PAW, 480 eV). A barrier joins r²SCAN's Fermi level to the bulk's HSE06 band edges through the electrostatic potential in that middle, with spin–orbit coupling in the valence edge. It and the interface energy are means of the cell's two interfaces. The interface energy is against the bulk semiconductor and the strained contact, whose strain energy is the learned potential's, at the chemical potentials given, which are in the middle of any range that is left free, and against the pure element for any added atoms. That with no reservoir has each cell at the potentials that favour it least, of those that the two crystals allow. A relaxation has settled once its forces are under 0.12 eV/Å and the next step promises under 0.03 eV, or once they are under 0.35 eV/Å and two steps have gained under 0.03 eV.", "check_against_measurements": {"summary": "This method failed its comparison with measurements on such contacts. Against 8 published barriers of cleanly laid or reacted contacts on bare 6H-SiC, it was 0.39 eV off (root mean square), and 0.18 eV too high on average. Seven more, on oxygen-covered 3C-SiC, were 0.71 eV too low. Over all 15, the difference between two contacts was 0.51 eV off, which is worse than the 0.41 eV of predicting none, and had the right sign in only 12 of 23 pairs that differ by 0.2 eV or more. Most compounds, and interface energies, are unchecked. The calculated gaps are 0.11 to 0.14 eV under the measured ones in Hara's thesis (Kyoto University). So these values are this method's, and aren't known to be a real contact's.", "properties": {}}, "notes": ["every interface is clean and at 0 K; the search lets the outer 3 to 4 Å of each crystal mix, which for a reactive metal can take up most or all of the contact, as that may be only 11 Å thick", "the search is short and can miss the lowest arrangement, and the barriers have no image lowering or band bending", "the k-mesh is shifted to leave out the zone's centre, so states at a band's very edge aren't sampled; a negative barrier means that the Fermi level lies in the band, and its size is rough", "VASP supplied the band edges' small steps from the k-mesh to the true extrema, and the spin–orbit shift"], "electron_barrier_eV": 0.8, "hole_barrier_eV": 1.42, "hse06_band_gap_eV": 2.22, "interface_energy_J_per_m2": 2.13, "interface_energy_with_no_reservoir_J_per_m2": 2.55, "values_are": "means over the cells", "cells_without_a_result": 0, "barrier_standard_error_eV": 0.19, "barrier_standard_error_is": "from the 0.27 eV by which such a contact's cells usually scatter", "chemical_potentials_against_the_elements_eV": {"Si": -0.36, "C": -0.36, "Zr": -1.27}, "cells": [{"contact_face": "(010)", "contact_strains_percent": [4.4, -5.0], "area_angstrom2": 67.0, "formula": "C70Si120Zr30", "electron_barrier_eV": 0.81, "hole_barrier_eV": 1.41, "interface_energy_J_per_m2": 2.18, "k_mesh": [6, 2, 1], "largest_force_eV_per_angstrom": 0.048, "relaxation_settled": true, "thickest_mixed_layer_angstrom": 0.0, "contact_atoms": 80, "contact_atoms_over_3.6_angstrom_from_the_semiconductors": 60, "structure_from_the_learned_potential": {"lattice_angstrom": [[3.079, 4.354, 0.0], [-9.236, 8.707, 0.0], [-5.583, 2.899, 42.299]], "species": ["Zr", "Zr", "Zr", "Zr", "Zr", "Si", "Si", "Si", "Si", "Si", "Si", "Si", "Si", "Si", "Si", "Zr", "Zr", "Zr", "Zr", "Zr", "C", "C", "Si", "C", "Si", "C", "C", "Si", "Si", "Si", "Si", "Si", "C", "C", "Si", "Si", "Si", "C", "C", "C", "C", "Si", "Si", "C", "C", "C", "Si", "C", "Si", "Si", "C", "Si", "C", "Si", "Si", "Si", "C", "C", "C", "Si", "Si", "C", "Si", "C", "Si", "C", "Si", "C", "Si", "C", "Si", "C", "Si", "C", "Si", "C", "Si", "C", "Si", "C", "Si", "C", "Si", "C", "Si", "C", "Si", "C", "Si", "C", "Si", "C", "Si", "C", "Si", "C", "Si", "C", "Si", "C", "Si", "C", "Si", "C", "Si", "C", "Si", "C", "Si", "C", "Si", "C", "Si", "C", "Si", "C", "Si", "C", "Si", "C", "Si", "C", "Si", "C", "Si", "C", "Si", "C", "Si", "C", "Si", "C", "Si", "C", "Si", "C", "Si", "C", "Si", "C", "C", "C", "Si", "C", "C", "Si", "Si", "C", "Si", "Si", "Si", "Si", "Si", "C", "Si", "C", "Si", "C", "C", "C", "Zr", "Zr", "Zr", "Zr", "Zr", "Si", "Si", "Si", "Si", "Si", "Si", "Si", "Si", "Si", "Si", "Zr", "Zr", "Zr", "Zr", "Zr", "Si", "Si", "Si", "Si", "Si", "Si", "Si", "Si", "Si", "Si", "Zr", "Zr", "Zr", "Zr", "Zr", "Si", "Si", "Si", "Si", "Si", "Si", "Si", "Si", "Si", "Si", "Zr", "Zr", "Zr", "Zr", "Zr", "Si", "Si", "Si", "Si", "Si", "Si", "Si", "Si", "Si", "Si"], "cartesian_positions_angstrom": [[-1.752, 5.896, -16.828], [-1.116, 2.372, -16.823], [-2.38, 9.352, -16.801], [-6.647, 11.918, -16.792], [-6.051, 8.441, -16.754], [0.446, 4.564, -16.056], [-3.289, 3.724, -16.011], [-8.204, 9.745, -15.903], [-3.923, 7.146, -15.832], [-4.51, 10.615, -15.802], [-1.406, 4.185, -14.634], [-2.046, 7.704, -14.474], [2.241, 4.99, -14.421], [-6.38, 10.245, -14.346], [-5.714, 6.54, -14.261], [0.096, 6.395, -13.768], [0.599, 2.854, -13.716], [-7.836, 8.073, -13.514], [-3.359, 5.417, -13.477], [-4.315, 8.756, -13.447], [-3.102, 3.359, -11.685], [-3.199, 7.561, -11.61], [-1.578, 6.62, -11.554], [-6.202, 7.685, -11.557], [-1.482, 2.334, -11.541], [-6.08, 11.946, -11.528], [0.104, 3.292, -11.54], [-4.746, 6.564, -11.438], [-4.585, 10.861, -11.417], [-7.605, 10.925, -11.39], [-3.084, 4.365, -10.101], [0.033, 4.396, -10.071], [1.568, 5.486, -10.059], [-1.536, 5.46, -10.052], [0.015, 0.009, -10.048], [-3.115, 8.628, -10.037], [-6.171, 8.697, -9.998], [-4.673, 5.383, -9.992], [-4.612, 9.742, -9.942], [-7.683, 9.785, -9.945], [-3.076, 3.279, -8.521], [-1.524, 2.207, -8.495], [-1.533, 6.526, -8.488], [0.012, 3.304, -8.493], [-3.092, 7.58, -8.473], [-6.155, 11.988, -8.472], [-4.638, 6.498, -8.454], [-6.161, 7.606, -8.455], [-4.623, 10.883, -8.438], [1.541, 2.201, -8.44], [1.546, 5.462, -6.947], [-3.076, 4.35, -6.952], [-1.537, 5.446, -6.94], [-3.087, 8.688, -6.933], [0.006, 4.37, -6.941], [0.001, 0.012, -6.932], [-4.626, 5.422, -6.921], [-7.695, 9.804, -6.916], [-4.621, 9.788, -6.914], [-6.16, 8.705, -6.92], [-4.62, 10.885, -5.382], [-6.158, 7.615, -5.385], [-1.539, 6.529, -5.394], [-3.078, 3.268, -5.399], [-4.62, 6.523, -5.387], [-3.082, 7.611, -5.388], [-7.695, 10.891, -5.382], [-6.157, 11.978, -5.39], [-1.536, 2.183, -5.395], [0.004, 3.275, -5.395], [-6.157, 8.708, -3.848], [-4.618, 9.796, -3.848], [-3.079, 4.354, -3.848], [-1.539, 5.442, -3.848], [-3.079, 8.708, -3.848], [-4.618, 5.442, -3.848], [-9.236, 8.708, -3.848], [-7.696, 9.796, -3.848], [0.0, 4.354, -3.848], [1.539, 5.442, -3.848], [-4.618, 10.884, -2.309], [-6.157, 7.619, -2.309], [-1.539, 6.531, -2.309], [-3.079, 3.265, -2.309], [-4.618, 6.531, -2.309], [-3.079, 7.619, -2.309], [-7.696, 10.884, -2.309], [-6.157, 11.973, -2.309], [-1.539, 2.177, -2.309], [0.0, 3.265, -2.309], [-6.157, 8.708, -0.77], [-4.618, 9.796, -0.77], [-3.079, 4.354, -0.77], [-1.539, 5.442, -0.77], [-3.079, 8.708, -0.77], [-4.618, 5.442, -0.77], [-9.236, 8.708, -0.77], [-7.696, 9.796, -0.77], [0.0, 4.354, -0.77], [1.539, 5.442, -0.77], [-4.618, 10.884, 0.77], [-6.157, 7.619, 0.77], [-1.539, 6.531, 0.77], [-3.079, 3.265, 0.77], [-4.618, 6.531, 0.77], [-3.079, 7.619, 0.77], [-7.696, 10.884, 0.77], [-6.157, 11.973, 0.77], [-1.539, 2.177, 0.77], [0.0, 3.265, 0.77], [-6.157, 8.708, 2.309], [-4.618, 9.796, 2.309], [-3.079, 4.354, 2.309], [-1.539, 5.442, 2.309], [-3.079, 8.708, 2.309], [-4.618, 5.442, 2.309], [-9.236, 8.708, 2.309], [-7.696, 9.796, 2.309], [0.0, 4.354, 2.309], [1.539, 5.442, 2.309], [-4.618, 10.884, 3.848], [-6.157, 7.619, 3.848], [-1.539, 6.531, 3.848], [-3.079, 3.265, 3.848], [-4.618, 6.531, 3.848], [-3.079, 7.619, 3.848], [-7.696, 10.884, 3.848], [-6.157, 11.973, 3.848], [-1.539, 2.177, 3.848], [0.0, 3.265, 3.848], [-6.15, 8.728, 5.389], [-4.615, 9.821, 5.394], [-3.08, 4.354, 5.372], [-1.536, 5.424, 5.369], [-3.086, 8.722, 5.358], [-4.622, 5.443, 5.395], [-9.226, 8.712, 5.403], [-7.691, 9.82, 5.426], [-0.006, 4.332, 5.388], [1.534, 5.423, 5.404], [-3.072, 7.572, 6.839], [-3.082, 3.225, 6.883], [-1.548, 6.512, 6.902], [-0.042, 3.229, 6.937], [-6.138, 7.641, 6.936], [-4.623, 6.52, 6.965], [-4.588, 10.907, 6.975], [-6.137, 12.003, 6.974], [-1.568, 2.119, 6.983], [1.55, 2.206, 7.015], [-3.011, 8.681, 8.288], [-3.076, 4.364, 8.364], [-6.074, 8.831, 8.396], [-4.502, 9.762, 8.412], [-0.13, 4.405, 8.406], [-1.605, 5.513, 8.441], [0.001, 0.113, 8.478], [-4.604, 5.432, 8.5], [-7.664, 9.886, 8.576], [1.44, 5.406, 8.566], [-3.029, 6.124, 10.395], [-2.447, 2.473, 10.411], [1.406, 3.492, 10.475], [-3.567, 9.75, 10.556], [-7.441, 8.843, 10.693], [-5.173, 7.583, 11.233], [-0.881, 4.681, 11.247], [-1.47, 8.261, 11.27], [-5.763, 10.949, 11.47], [-0.274, 1.422, 11.481], [-2.724, 4.37, 12.759], [-3.324, 7.875, 12.776], [0.936, 5.257, 12.818], [-6.976, 7.037, 12.89], [-7.634, 10.526, 12.946], [-1.19, 6.557, 13.691], [-4.844, 5.695, 13.694], [-5.458, 9.196, 13.727], [-0.58, 3.106, 13.732], [-6.108, 12.691, 13.742], [-3.027, 6.13, 15.828], [-2.427, 2.645, 15.836], [1.287, 3.534, 15.854], [-7.324, 8.76, 15.85], [-3.619, 9.627, 15.836], [-5.172, 7.439, 15.876], [-1.481, 8.311, 15.864], [-0.866, 4.845, 15.887], [-0.251, 1.366, 15.897], [-5.784, 10.934, 15.892], [-3.326, 7.878, 18.007], [-2.714, 4.396, 18.008], [0.982, 5.274, 18.017], [-7.634, 10.5, 18.017], [-7.016, 7.013, 18.013], [-4.865, 5.702, 18.853], [-1.175, 6.574, 18.857], [-0.558, 3.099, 18.859], [-6.096, 12.677, 18.855], [-5.478, 9.19, 18.853], [-3.018, 6.138, 20.358], [-2.404, 2.662, 20.36], [1.292, 3.539, 20.36], [-7.325, 8.762, 20.357], [-3.631, 9.625, 20.356], [-1.478, 8.315, 21.207], [-0.865, 4.836, 21.212], [-0.246, 1.361, 21.201], [-5.784, 10.939, 21.197], [-5.169, 7.448, 21.201], [-2.717, 4.374, 23.352], [0.985, 5.278, 23.34], [-7.636, 10.517, 23.319], [-7.017, 7.021, 23.321], [-3.325, 7.864, 23.332], [-4.854, 5.708, 23.372], [-1.16, 6.573, 23.39], [-0.57, 3.087, 23.389], [-6.097, 12.684, 23.366], [-5.473, 9.202, 23.36]]}, "structure_relaxed_in_r2scan": {"lattice_angstrom": [[3.079, 4.354, 0.0], [-9.236, 8.707, 0.0], [-5.615, 2.86, 42.315]], "species": ["Zr", "Zr", "Zr", "Zr", "Zr", "Si", "Si", "Si", "Si", "Si", "Si", "Si", "Si", "Si", "Si", "Zr", "Zr", "Zr", "Zr", "Zr", "C", "C", "Si", "C", "Si", "C", "C", "Si", "Si", "Si", "Si", "Si", "C", "C", "Si", "Si", "Si", "C", "C", "C", "C", "Si", "Si", "C", "C", "C", "Si", "C", "Si", "Si", "C", "Si", "C", "Si", "Si", "Si", "C", "C", "C", "Si", "Si", "C", "Si", "C", "Si", "C", "Si", "C", "Si", "C", "Si", "C", "Si", "C", "Si", "C", "Si", "C", "Si", "C", "Si", "C", "Si", "C", "Si", "C", "Si", "C", "Si", "C", "Si", "C", "Si", "C", "Si", "C", "Si", "C", "Si", "C", "Si", "C", "Si", "C", "Si", "C", "Si", "C", "Si", "C", "Si", "C", "Si", "C", "Si", "C", "Si", "C", "Si", "C", "Si", "C", "Si", "C", "Si", "C", "Si", "C", "Si", "C", "Si", "C", "Si", "C", "Si", "C", "Si", "C", "Si", "C", "C", "C", "Si", "C", "C", "Si", "Si", "C", "Si", "Si", "Si", "Si", "Si", "C", "Si", "C", "Si", "C", "C", "C", "Zr", "Zr", "Zr", "Zr", "Zr", "Si", "Si", "Si", "Si", "Si", "Si", "Si", "Si", "Si", "Si", "Zr", "Zr", "Zr", "Zr", "Zr", "Si", "Si", "Si", "Si", "Si", "Si", "Si", "Si", "Si", "Si", "Zr", "Zr", "Zr", "Zr", "Zr", "Si", "Si", "Si", "Si", "Si", "Si", "Si", "Si", "Si", "Si", "Zr", "Zr", "Zr", "Zr", "Zr", "Si", "Si", "Si", "Si", "Si", "Si", "Si", "Si", "Si", "Si"], "cartesian_positions_angstrom": [[-1.732, 5.943, -16.808], [-1.09, 2.424, -16.81], [-2.356, 9.403, -16.825], [-6.611, 11.974, -16.797], [-6.027, 8.492, -16.77], [0.478, 4.612, -16.021], [-3.263, 3.776, -15.984], [-8.171, 9.793, -15.889], [-3.918, 7.19, -15.805], [-4.491, 10.652, -15.794], [-1.381, 4.215, -14.596], [-2.026, 7.771, -14.491], [2.276, 5.045, -14.403], [-6.362, 10.256, -14.331], [-5.717, 6.575, -14.258], [0.098, 6.447, -13.761], [0.651, 2.892, -13.713], [-7.838, 8.093, -13.51], [-3.329, 5.498, -13.487], [-4.295, 8.779, -13.456], [-3.095, 3.344, -11.694], [-3.214, 7.545, -11.626], [-1.585, 6.621, -11.548], [-6.21, 7.691, -11.539], [-1.464, 2.341, -11.525], [-6.08, 11.918, -11.511], [0.118, 3.284, -11.537], [-4.772, 6.554, -11.439], [-4.582, 10.839, -11.433], [-7.599, 10.897, -11.391], [-3.084, 4.358, -10.09], [0.033, 4.393, -10.065], [1.568, 5.481, -10.064], [-1.539, 5.455, -10.05], [0.014, -0.004, -10.044], [-3.122, 8.624, -10.027], [-6.173, 8.696, -9.987], [-4.678, 5.373, -9.995], [-4.614, 9.735, -9.937], [-7.69, 9.772, -9.942], [-3.079, 3.272, -8.517], [-1.524, 2.203, -8.495], [-1.536, 6.52, -8.483], [0.008, 3.302, -8.49], [-3.096, 7.568, -8.474], [-6.161, 11.98, -8.468], [-4.645, 6.49, -8.45], [-6.162, 7.601, -8.448], [-4.625, 10.879, -8.438], [1.535, 2.195, -8.442], [1.544, 5.459, -6.947], [-3.078, 4.347, -6.949], [-1.538, 5.441, -6.937], [-3.091, 8.684, -6.932], [0.005, 4.366, -6.94], [-0.001, 0.007, -6.931], [-4.629, 5.415, -6.919], [-7.698, 9.8, -6.916], [-4.623, 9.784, -6.912], [-6.163, 8.702, -6.918], [-4.621, 10.882, -5.382], [-6.16, 7.614, -5.383], [-1.54, 6.527, -5.393], [-3.079, 3.265, -5.398], [-4.623, 6.521, -5.386], [-3.084, 7.608, -5.388], [-7.697, 10.889, -5.382], [-6.158, 11.976, -5.389], [-1.536, 2.182, -5.395], [0.003, 3.274, -5.394], [-6.157, 8.708, -3.848], [-4.618, 9.796, -3.848], [-3.079, 4.354, -3.848], [-1.539, 5.442, -3.848], [-3.079, 8.708, -3.848], [-4.618, 5.442, -3.848], [-9.236, 8.708, -3.848], [-7.696, 9.796, -3.848], [0.0, 4.354, -3.848], [1.539, 5.442, -3.848], [-4.618, 10.884, -2.309], [-6.157, 7.619, -2.309], [-1.539, 6.531, -2.309], [-3.079, 3.265, -2.309], [-4.618, 6.531, -2.309], [-3.079, 7.619, -2.309], [-7.696, 10.884, -2.309], [-6.157, 11.973, -2.309], [-1.539, 2.177, -2.309], [0.0, 3.265, -2.309], [-6.157, 8.708, -0.77], [-4.618, 9.796, -0.77], [-3.079, 4.354, -0.77], [-1.539, 5.442, -0.77], [-3.079, 8.708, -0.77], [-4.618, 5.442, -0.77], [-9.236, 8.708, -0.77], [-7.696, 9.796, -0.77], [0.0, 4.354, -0.77], [1.539, 5.442, -0.77], [-4.618, 10.884, 0.77], [-6.157, 7.619, 0.77], [-1.539, 6.531, 0.77], [-3.079, 3.265, 0.77], [-4.618, 6.531, 0.77], [-3.079, 7.619, 0.77], [-7.696, 10.884, 0.77], [-6.157, 11.973, 0.77], [-1.539, 2.177, 0.77], [0.0, 3.265, 0.77], [-6.157, 8.708, 2.309], [-4.618, 9.796, 2.309], [-3.079, 4.354, 2.309], [-1.539, 5.442, 2.309], [-3.079, 8.708, 2.309], [-4.618, 5.442, 2.309], [-9.236, 8.708, 2.309], [-7.696, 9.796, 2.309], [0.0, 4.354, 2.309], [1.539, 5.442, 2.309], [-4.618, 10.884, 3.848], [-6.157, 7.619, 3.848], [-1.539, 6.531, 3.848], [-3.079, 3.265, 3.848], [-4.618, 6.531, 3.848], [-3.079, 7.619, 3.848], [-7.696, 10.884, 3.848], [-6.157, 11.973, 3.848], [-1.539, 2.177, 3.848], [0.0, 3.265, 3.848], [-6.15, 8.725, 5.39], [-4.618, 9.82, 5.394], [-3.077, 4.355, 5.372], [-1.533, 5.426, 5.366], [-3.088, 8.722, 5.361], [-4.622, 5.44, 5.39], [-9.225, 8.712, 5.402], [-7.69, 9.818, 5.422], [-0.01, 4.33, 5.385], [1.533, 5.417, 5.406], [-3.072, 7.57, 6.839], [-3.078, 3.227, 6.88], [-1.545, 6.522, 6.894], [-0.04, 3.225, 6.937], [-6.14, 7.632, 6.938], [-4.619, 6.516, 6.958], [-4.589, 10.903, 6.973], [-6.137, 12.004, 6.974], [-1.568, 2.122, 6.973], [1.554, 2.203, 7.003], [-3.0, 8.659, 8.302], [-3.067, 4.345, 8.384], [-6.064, 8.819, 8.383], [-4.501, 9.748, 8.409], [-0.149, 4.4, 8.404], [-1.605, 5.525, 8.43], [0.006, 0.122, 8.472], [-4.595, 5.422, 8.484], [-7.648, 9.879, 8.583], [1.434, 5.402, 8.59], [-3.046, 6.124, 10.39], [-2.476, 2.46, 10.423], [1.415, 3.55, 10.467], [-3.578, 9.775, 10.541], [-7.435, 8.872, 10.7], [-5.169, 7.593, 11.2], [-0.905, 4.679, 11.253], [-1.492, 8.271, 11.241], [-5.756, 10.974, 11.458], [-0.281, 1.452, 11.47], [-2.74, 4.375, 12.743], [-3.327, 7.888, 12.747], [0.924, 5.269, 12.782], [-6.968, 7.061, 12.869], [-7.636, 10.544, 12.906], [-1.192, 6.576, 13.69], [-4.846, 5.711, 13.702], [-5.465, 9.21, 13.719], [-0.578, 3.123, 13.74], [-6.111, 12.708, 13.72], [-3.034, 6.142, 15.829], [-2.426, 2.658, 15.837], [1.282, 3.549, 15.844], [-7.324, 8.771, 15.84], [-3.629, 9.64, 15.825], [-5.172, 7.452, 15.876], [-1.48, 8.329, 15.869], [-0.869, 4.861, 15.887], [-0.255, 1.375, 15.899], [-5.784, 10.951, 15.885], [-3.328, 7.892, 18.014], [-2.716, 4.411, 18.018], [0.982, 5.286, 18.027], [-7.636, 10.511, 18.017], [-7.022, 7.025, 18.014], [-4.868, 5.715, 18.867], [-1.177, 6.588, 18.873], [-0.559, 3.109, 18.871], [-6.097, 12.685, 18.87], [-5.481, 9.201, 18.867], [-3.022, 6.148, 20.358], [-2.408, 2.667, 20.36], [1.291, 3.543, 20.359], [-7.326, 8.768, 20.353], [-3.634, 9.634, 20.356], [-1.484, 8.325, 21.216], [-0.87, 4.842, 21.212], [-0.246, 1.367, 21.201], [-5.786, 10.946, 21.209], [-5.175, 7.46, 21.214], [-2.713, 4.389, 23.355], [0.987, 5.298, 23.344], [-7.644, 10.521, 23.332], [-7.02, 7.036, 23.342], [-3.323, 7.879, 23.348], [-4.862, 5.711, 23.396], [-1.176, 6.574, 23.404], [-0.574, 3.09, 23.397], [-6.106, 12.696, 23.384], [-5.477, 9.206, 23.383]]}}, {"contact_face": "(010)", "contact_strains_percent": [4.0, -4.6], "area_angstrom2": 67.0, "formula": "C70Si120Zr30", "electron_barrier_eV": 0.79, "hole_barrier_eV": 1.43, "interface_energy_J_per_m2": 2.07, "k_mesh": [6, 2, 1], "largest_force_eV_per_angstrom": 0.093, "relaxation_settled": true, "thickest_mixed_layer_angstrom": 0.0, "contact_atoms": 80, "contact_atoms_over_3.6_angstrom_from_the_semiconductors": 60, "structure_from_the_learned_potential": {"lattice_angstrom": [[3.079, 4.354, 0.0], [-9.236, 8.707, 0.0], [-1.903, 3.862, 42.241]], "species": ["Zr", "Zr", "Zr", "Zr", "Zr", "Si", "Si", "Si", "Si", "Si", "Si", "Si", "Si", "Si", "Si", "Zr", "Zr", "Zr", "Zr", "Zr", "C", "C", "Si", "C", "C", "C", "Si", "Si", "Si", "Si", "Si", "C", "Si", "Si", "C", "Si", "C", "Si", "C", "C", "C", "Si", "Si", "C", "Si", "C", "C", "Si", "C", "Si", "Si", "C", "C", "Si", "C", "Si", "Si", "C", "C", "Si", "Si", "C", "Si", "C", "Si", "C", "Si", "C", "Si", "C", "Si", "C", "Si", "C", "Si", "C", "Si", "C", "Si", "C", "Si", "C", "Si", "C", "Si", "C", "Si", "C", "Si", "C", "Si", "C", "Si", "C", "Si", "C", "Si", "C", "Si", "C", "Si", "C", "Si", "C", "Si", "C", "Si", "C", "Si", "C", "Si", "C", "Si", "C", "Si", "C", "Si", "C", "Si", "C", "Si", "C", "Si", "C", "Si", "C", "Si", "C", "Si", "C", "Si", "C", "Si", "C", "Si", "C", "Si", "C", "Si", "C", "C", "C", "Si", "C", "C", "Si", "Si", "C", "Si", "Si", "Si", "Si", "Si", "Si", "C", "C", "C", "Si", "C", "C", "Zr", "Zr", "Zr", "Zr", "Zr", "Si", "Si", "Si", "Si", "Si", "Si", "Si", "Si", "Si", "Si", "Zr", "Zr", "Zr", "Zr", "Zr", "Si", "Si", "Si", "Si", "Si", "Si", "Si", "Si", "Si", "Si", "Zr", "Zr", "Zr", "Zr", "Zr", "Si", "Si", "Si", "Si", "Si", "Si", "Si", "Si", "Si", "Si", "Zr", "Zr", "Zr", "Zr", "Zr", "Si", "Si", "Si", "Si", "Si", "Si", "Si", "Si", "Si", "Si"], "cartesian_positions_angstrom": [[-3.066, 8.269, -16.81], [-2.432, 4.767, -16.785], [-6.774, 7.416, -16.786], [1.307, 5.661, -16.749], [-7.386, 10.898, -16.752], [-4.619, 6.094, -16.08], [-5.22, 9.617, -16.016], [-0.891, 6.915, -15.984], [-8.892, 8.689, -15.83], [-0.255, 3.53, -15.818], [-4.29, 4.367, -14.527], [-4.966, 7.848, -14.534], [0.047, 1.729, -14.297], [-5.56, 11.204, -14.299], [-0.607, 5.318, -14.207], [-2.851, 6.609, -13.793], [-2.153, 3.123, -13.659], [-3.293, 9.961, -13.578], [-7.069, 8.989, -13.482], [1.566, 3.94, -13.455], [-3.063, 7.701, -11.688], [-6.267, 7.578, -11.651], [-4.638, 6.633, -11.576], [0.037, 3.254, -11.558], [-6.23, 12.048, -11.516], [-2.961, 3.255, -11.499], [-1.454, 6.666, -11.494], [-4.759, 10.932, -11.492], [-7.687, 10.883, -11.429], [-1.46, 2.174, -11.365], [-3.076, 8.732, -10.118], [-4.603, 5.468, -10.071], [-6.192, 8.642, -10.065], [-3.045, 4.386, -10.058], [-1.513, 5.473, -10.033], [0.005, 4.353, -10.038], [-4.667, 9.754, -10.023], [3.066, 4.338, -9.973], [-7.7, 9.75, -9.949], [1.549, 5.412, -9.917], [-3.074, 7.644, -8.53], [-4.609, 6.535, -8.502], [-1.528, 6.563, -8.482], [-6.168, 7.588, -8.493], [-4.632, 10.852, -8.47], [-3.071, 3.302, -8.479], [-0.002, 3.272, -8.469], [1.536, 2.172, -8.438], [-6.158, 11.952, -8.442], [-1.543, 2.196, -8.426], [-3.074, 8.71, -6.958], [-4.614, 5.453, -6.948], [-1.534, 5.462, -6.94], [-6.164, 8.689, -6.942], [-4.624, 9.778, -6.931], [-3.074, 4.372, -6.935], [-0.0, 4.364, -6.928], [-7.7, 9.784, -6.913], [1.539, 5.446, -6.907], [-0.003, -0.007, -6.914], [-4.621, 10.876, -5.391], [-6.161, 7.612, -5.392], [-1.536, 6.539, -5.391], [-3.076, 3.276, -5.392], [-4.616, 6.532, -5.396], [-3.076, 7.625, -5.403], [-7.698, 10.883, -5.383], [-6.159, 11.966, -5.38], [-1.54, 2.184, -5.379], [-0.0, 3.269, -5.389], [-6.157, 8.708, -3.848], [-4.618, 9.796, -3.848], [-3.079, 4.354, -3.848], [-1.539, 5.442, -3.848], [-3.079, 8.708, -3.848], [-4.618, 5.442, -3.848], [-9.236, 8.708, -3.848], [-7.696, 9.796, -3.848], [0.0, 4.354, -3.848], [1.539, 5.442, -3.848], [-4.618, 10.884, -2.309], [-6.157, 7.619, -2.309], [-1.539, 6.531, -2.309], [-3.079, 3.265, -2.309], [-4.618, 6.531, -2.309], [-3.079, 7.619, -2.309], [-7.696, 10.884, -2.309], [-6.157, 11.973, -2.309], [-1.539, 2.177, -2.309], [0.0, 3.265, -2.309], [-6.157, 8.708, -0.77], [-4.618, 9.796, -0.77], [-3.079, 4.354, -0.77], [-1.539, 5.442, -0.77], [-3.079, 8.708, -0.77], [-4.618, 5.442, -0.77], [-9.236, 8.708, -0.77], [-7.696, 9.796, -0.77], [0.0, 4.354, -0.77], [1.539, 5.442, -0.77], [-4.618, 10.884, 0.77], [-6.157, 7.619, 0.77], [-1.539, 6.531, 0.77], [-3.079, 3.265, 0.77], [-4.618, 6.531, 0.77], [-3.079, 7.619, 0.77], [-7.696, 10.884, 0.77], [-6.157, 11.973, 0.77], [-1.539, 2.177, 0.77], [0.0, 3.265, 0.77], [-6.157, 8.708, 2.309], [-4.618, 9.796, 2.309], [-3.079, 4.354, 2.309], [-1.539, 5.442, 2.309], [-3.079, 8.708, 2.309], [-4.618, 5.442, 2.309], [-9.236, 8.708, 2.309], [-7.696, 9.796, 2.309], [0.0, 4.354, 2.309], [1.539, 5.442, 2.309], [-4.618, 10.884, 3.848], [-6.157, 7.619, 3.848], [-1.539, 6.531, 3.848], [-3.079, 3.265, 3.848], [-4.618, 6.531, 3.848], [-3.079, 7.619, 3.848], [-7.696, 10.884, 3.848], [-6.157, 11.973, 3.848], [-1.539, 2.177, 3.848], [0.0, 3.265, 3.848], [-6.15, 8.706, 5.403], [-4.616, 9.814, 5.429], [-3.083, 4.372, 5.359], [-1.541, 5.448, 5.394], [-3.071, 8.729, 5.395], [-4.614, 5.47, 5.398], [-9.244, 8.684, 5.385], [-7.702, 9.77, 5.398], [0.001, 4.356, 5.368], [1.542, 5.428, 5.372], [-3.069, 3.236, 6.848], [0.004, 3.22, 6.868], [-1.547, 2.167, 6.906], [-6.203, 11.928, 6.928], [-3.054, 7.649, 6.957], [-1.534, 6.53, 6.963], [-4.588, 6.561, 6.976], [-6.148, 7.64, 6.975], [-7.727, 10.818, 6.97], [-4.617, 10.901, 7.02], [-2.993, 4.354, 8.295], [0.022, 4.346, 8.351], [2.949, 4.4, 8.388], [-3.001, 8.847, 8.42], [-4.504, 5.434, 8.425], [1.481, 5.516, 8.448], [-1.49, 5.422, 8.47], [-6.182, 8.801, 8.481], [-7.804, 9.75, 8.553], [-4.611, 9.875, 8.598], [0.538, 2.401, 10.391], [-0.02, 6.083, 10.386], [-7.94, 7.738, 10.474], [-3.776, 5.242, 10.592], [-4.438, 8.741, 10.706], [-2.213, 7.433, 11.117], [2.08, 4.6, 11.184], [-1.553, 3.872, 11.216], [-6.561, 9.986, 11.431], [-5.888, 6.5, 11.464], [-1.256, 2.098, 12.728], [-1.856, 5.658, 12.744], [-2.492, 9.033, 12.903], [-6.817, 11.745, 12.926], [-6.216, 8.233, 12.996], [0.25, 4.312, 13.668], [-3.366, 3.43, 13.665], [-8.373, 9.544, 13.698], [-4.035, 6.894, 13.707], [-4.661, 10.402, 13.726], [-1.57, 3.866, 15.812], [-2.175, 7.35, 15.815], [-5.881, 6.473, 15.832], [-6.515, 9.956, 15.835], [2.104, 4.732, 15.826], [-0.029, 6.052, 15.847], [-3.724, 5.161, 15.851], [-4.345, 8.645, 15.867], [-8.044, 7.792, 15.874], [0.582, 2.577, 15.862], [-1.267, 2.126, 17.997], [-1.879, 5.609, 17.993], [-2.494, 9.087, 17.998], [-6.191, 8.218, 18.001], [-6.809, 11.703, 18.001], [-3.417, 3.434, 18.792], [-4.033, 6.914, 18.793], [-4.651, 10.396, 18.795], [-8.348, 9.527, 18.794], [0.272, 4.305, 18.792], [-0.034, 6.046, 20.365], [-3.724, 5.174, 20.367], [-4.34, 8.653, 20.367], [-8.037, 7.784, 20.366], [0.58, 2.562, 20.365], [-2.185, 7.35, 21.164], [-5.879, 6.474, 21.16], [-6.498, 9.958, 21.156], [2.119, 4.737, 21.156], [-1.573, 3.868, 21.16], [-3.416, 3.434, 23.308], [-4.033, 6.898, 23.305], [-4.654, 10.378, 23.289], [-8.353, 9.523, 23.283], [0.273, 4.312, 23.294], [-1.874, 5.61, 23.344], [-2.478, 9.092, 23.343], [-6.184, 8.214, 23.326], [-6.819, 11.697, 23.32], [-1.278, 2.122, 23.329]]}, "structure_relaxed_in_r2scan": {"lattice_angstrom": [[3.079, 4.354, 0.0], [-9.236, 8.707, 0.0], [-1.886, 3.873, 42.218]], "species": ["Zr", "Zr", "Zr", "Zr", "Zr", "Si", "Si", "Si", "Si", "Si", "Si", "Si", "Si", "Si", "Si", "Zr", "Zr", "Zr", "Zr", "Zr", "C", "C", "Si", "C", "C", "C", "Si", "Si", "Si", "Si", "Si", "C", "Si", "Si", "C", "Si", "C", "Si", "C", "C", "C", "Si", "Si", "C", "Si", "C", "C", "Si", "C", "Si", "Si", "C", "C", "Si", "C", "Si", "Si", "C", "C", "Si", "Si", "C", "Si", "C", "Si", "C", "Si", "C", "Si", "C", "Si", "C", "Si", "C", "Si", "C", "Si", "C", "Si", "C", "Si", "C", "Si", "C", "Si", "C", "Si", "C", "Si", "C", "Si", "C", "Si", "C", "Si", "C", "Si", "C", "Si", "C", "Si", "C", "Si", "C", "Si", "C", "Si", "C", "Si", "C", "Si", "C", "Si", "C", "Si", "C", "Si", "C", "Si", "C", "Si", "C", "Si", "C", "Si", "C", "Si", "C", "Si", "C", "Si", "C", "Si", "C", "Si", "C", "Si", "C", "Si", "C", "C", "C", "Si", "C", "C", "Si", "Si", "C", "Si", "Si", "Si", "Si", "Si", "Si", "C", "C", "C", "Si", "C", "C", "Zr", "Zr", "Zr", "Zr", "Zr", "Si", "Si", "Si", "Si", "Si", "Si", "Si", "Si", "Si", "Si", "Zr", "Zr", "Zr", "Zr", "Zr", "Si", "Si", "Si", "Si", "Si", "Si", "Si", "Si", "Si", "Si", "Zr", "Zr", "Zr", "Zr", "Zr", "Si", "Si", "Si", "Si", "Si", "Si", "Si", "Si", "Si", "Si", "Zr", "Zr", "Zr", "Zr", "Zr", "Si", "Si", "Si", "Si", "Si", "Si", "Si", "Si", "Si", "Si"], "cartesian_positions_angstrom": [[-3.081, 8.27, -16.796], [-2.458, 4.766, -16.782], [-6.791, 7.42, -16.771], [1.276, 5.656, -16.731], [-7.412, 10.89, -16.731], [-4.631, 6.099, -16.039], [-5.239, 9.624, -15.998], [-0.921, 6.904, -15.934], [-8.916, 8.672, -15.822], [-0.288, 3.526, -15.838], [-4.298, 4.378, -14.486], [-4.966, 7.866, -14.505], [0.014, 1.735, -14.296], [-5.572, 11.198, -14.257], [-0.659, 5.279, -14.149], [-2.871, 6.609, -13.785], [-2.198, 3.105, -13.668], [-3.29, 10.009, -13.57], [-7.101, 8.978, -13.509], [1.538, 3.928, -13.466], [-3.041, 7.687, -11.679], [-6.271, 7.581, -11.668], [-4.632, 6.643, -11.568], [0.064, 3.24, -11.546], [-6.213, 12.065, -11.512], [-2.943, 3.252, -11.504], [-1.434, 6.675, -11.487], [-4.766, 10.919, -11.486], [-7.655, 10.865, -11.45], [-1.435, 2.161, -11.374], [-3.068, 8.728, -10.098], [-4.6, 5.468, -10.068], [-6.188, 8.645, -10.055], [-3.036, 4.391, -10.058], [-1.503, 5.47, -10.044], [0.018, 4.349, -10.038], [-4.66, 9.748, -10.017], [3.078, 4.35, -9.97], [-7.687, 9.755, -9.944], [1.556, 5.41, -9.918], [-3.069, 7.64, -8.52], [-4.604, 6.534, -8.496], [-1.522, 6.56, -8.486], [-6.165, 7.583, -8.493], [-4.63, 10.849, -8.463], [-3.068, 3.303, -8.482], [0.004, 3.269, -8.469], [1.544, 2.175, -8.438], [-6.149, 11.956, -8.442], [-1.54, 2.197, -8.432], [-3.072, 8.708, -6.951], [-4.611, 5.45, -6.946], [-1.531, 5.459, -6.943], [-6.161, 8.688, -6.941], [-4.621, 9.775, -6.926], [-3.072, 4.369, -6.937], [0.003, 4.362, -6.931], [-7.694, 9.787, -6.913], [1.542, 5.446, -6.911], [0.003, -0.003, -6.916], [-4.619, 10.876, -5.39], [-6.159, 7.612, -5.393], [-1.535, 6.536, -5.393], [-3.075, 3.275, -5.393], [-4.616, 6.531, -5.396], [-3.074, 7.622, -5.4], [-7.695, 10.884, -5.382], [-6.156, 11.969, -5.382], [-1.539, 2.182, -5.38], [0.001, 3.268, -5.39], [-6.157, 8.708, -3.848], [-4.618, 9.796, -3.848], [-3.079, 4.354, -3.848], [-1.539, 5.442, -3.848], [-3.079, 8.708, -3.848], [-4.618, 5.442, -3.848], [-9.236, 8.708, -3.848], [-7.696, 9.796, -3.848], [0.0, 4.354, -3.848], [1.539, 5.442, -3.848], [-4.618, 10.884, -2.309], [-6.157, 7.619, -2.309], [-1.539, 6.531, -2.309], [-3.079, 3.265, -2.309], [-4.618, 6.531, -2.309], [-3.079, 7.619, -2.309], [-7.696, 10.884, -2.309], [-6.157, 11.973, -2.309], [-1.539, 2.177, -2.309], [0.0, 3.265, -2.309], [-6.157, 8.708, -0.77], [-4.618, 9.796, -0.77], [-3.079, 4.354, -0.77], [-1.539, 5.442, -0.77], [-3.079, 8.708, -0.77], [-4.618, 5.442, -0.77], [-9.236, 8.708, -0.77], [-7.696, 9.796, -0.77], [0.0, 4.354, -0.77], [1.539, 5.442, -0.77], [-4.618, 10.884, 0.77], [-6.157, 7.619, 0.77], [-1.539, 6.531, 0.77], [-3.079, 3.265, 0.77], [-4.618, 6.531, 0.77], [-3.079, 7.619, 0.77], [-7.696, 10.884, 0.77], [-6.157, 11.973, 0.77], [-1.539, 2.177, 0.77], [0.0, 3.265, 0.77], [-6.157, 8.708, 2.309], [-4.618, 9.796, 2.309], [-3.079, 4.354, 2.309], [-1.539, 5.442, 2.309], [-3.079, 8.708, 2.309], [-4.618, 5.442, 2.309], [-9.236, 8.708, 2.309], [-7.696, 9.796, 2.309], [0.0, 4.354, 2.309], [1.539, 5.442, 2.309], [-4.618, 10.884, 3.848], [-6.157, 7.619, 3.848], [-1.539, 6.531, 3.848], [-3.079, 3.265, 3.848], [-4.618, 6.531, 3.848], [-3.079, 7.619, 3.848], [-7.696, 10.884, 3.848], [-6.157, 11.973, 3.848], [-1.539, 2.177, 3.848], [0.0, 3.265, 3.848], [-6.152, 8.706, 5.402], [-4.615, 9.811, 5.425], [-3.085, 4.372, 5.36], [-1.543, 5.447, 5.393], [-3.069, 8.728, 5.396], [-4.615, 5.473, 5.399], [-9.248, 8.68, 5.386], [-7.705, 9.765, 5.402], [0.001, 4.357, 5.368], [1.544, 5.428, 5.371], [-3.069, 3.234, 6.846], [0.005, 3.221, 6.866], [-1.546, 2.174, 6.9], [-6.206, 11.923, 6.932], [-3.052, 7.647, 6.962], [-1.529, 6.527, 6.961], [-4.586, 6.566, 6.973], [-6.15, 7.64, 6.977], [-7.732, 10.818, 6.966], [-4.617, 10.898, 7.006], [-2.982, 4.343, 8.297], [0.033, 4.331, 8.37], [2.917, 4.38, 8.405], [-2.984, 8.854, 8.408], [-4.491, 5.434, 8.426], [1.475, 5.533, 8.442], [-1.48, 5.412, 8.465], [-6.187, 8.811, 8.478], [-7.822, 9.749, 8.579], [-4.599, 9.861, 8.594], [0.58, 2.433, 10.414], [-0.027, 6.077, 10.394], [-7.929, 7.8, 10.479], [-3.784, 5.236, 10.597], [-4.439, 8.751, 10.694], [-2.233, 7.412, 11.094], [2.111, 4.647, 11.18], [-1.557, 3.878, 11.218], [-6.534, 10.01, 11.426], [-5.875, 6.515, 11.413], [-1.254, 2.107, 12.744], [-1.87, 5.657, 12.766], [-2.499, 9.044, 12.864], [-6.812, 11.766, 12.919], [-6.207, 8.239, 12.959], [0.25, 4.321, 13.654], [-3.382, 3.436, 13.66], [-8.364, 9.56, 13.694], [-4.036, 6.901, 13.71], [-4.659, 10.408, 13.721], [-1.575, 3.871, 15.792], [-2.183, 7.35, 15.813], [-5.875, 6.48, 15.823], [-6.509, 9.97, 15.819], [2.107, 4.742, 15.81], [-0.035, 6.057, 15.841], [-3.726, 5.165, 15.855], [-4.342, 8.652, 15.87], [-8.043, 7.794, 15.868], [0.583, 2.588, 15.857], [-1.264, 2.13, 17.983], [-1.881, 5.609, 17.987], [-2.498, 9.088, 17.994], [-6.192, 8.224, 17.994], [-6.809, 11.712, 17.991], [-3.42, 3.431, 18.782], [-4.037, 6.912, 18.786], [-4.653, 10.398, 18.788], [-8.347, 9.533, 18.786], [0.273, 4.309, 18.786], [-0.035, 6.048, 20.362], [-3.728, 5.171, 20.363], [-4.345, 8.653, 20.361], [-8.038, 7.789, 20.36], [0.579, 2.567, 20.36], [-2.19, 7.348, 21.161], [-5.882, 6.476, 21.154], [-6.5, 9.965, 21.152], [2.119, 4.744, 21.156], [-1.573, 3.869, 21.161], [-3.423, 3.44, 23.306], [-4.033, 6.904, 23.293], [-4.651, 10.39, 23.274], [-8.352, 9.53, 23.278], [0.273, 4.323, 23.287], [-1.885, 5.61, 23.353], [-2.492, 9.089, 23.334], [-6.182, 8.22, 23.323], [-6.817, 11.709, 23.326], [-1.28, 2.127, 23.336]]}}], "notes_on_the_results": {"notes": ["the search could add or remove atoms at the chemical potentials given, as if from a reservoir, and the interface energy includes what that gained; had the two crystals been their only source, with pure elements left over, the same cells would give 2.55 J/m², or less if those elements reacted in turn"]}, "run_times": ["structure search with the learned potential PET-MAD, 3 runs (161 to 220 atoms): 803 to 1,006 s each on 16 vCPUs (AMD EPYC).", "r²SCAN relaxation in our DFT code, 2 runs (220 atoms): 194 to 344 s each on 16 vCPUs (AMD EPYC).", "r²SCAN single point in our DFT code (220 atoms): 578 s on 16 vCPUs (AMD EPYC).", "r²SCAN single point in our DFT code (220 atoms): 154 s on 16 vCPUs (AMD EPYC)."]}